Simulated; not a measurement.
{"formula": "Rb2GeSb2", "space_group": "Ibam", "property": "Mössbauer parameters", "of": {"nucleus": "121Sb"}, "method": {"name": "r²SCAN+rVV10", "program": "dft", "known_error": "In our tests its isomer shifts missed 16 measured ones by 0.5 mm/s on average, and its quadrupole couplings missed 83 measured ones of various elements, three of them Sb's, by 10% in the median."}, "notes": ["The parameters are for atoms at rest. Velocities are for the γ ray of 37.13 keV. The coupling is eQVzz, for the ground level's tabulated quadrupole moment Q of −543 mb (Stone, IAEA, INDC(NDS)-0833, 2021).", "The isomer shift is against InSb, from the density at the nucleus by a straight line that is fitted to the measured shifts of 16 sites. In our tests that line put InSb itself at +0.47 mm/s, and not at zero. How well it ranks similar crystals hasn't been tested.", "Spin–orbit coupling is left out, which can move the gradients at and beside Sb. In our tests it moved some heavy elements' by next to nothing, and Bi's in Bi₂Se₃ by over half.", "The remaining notes are on the crystal's structure and ground state.", "Without spin–orbit coupling, a narrow gap in r²SCAN+rVV10 of a compound of Sb, Te, Hg or Tl can be too wide as well as too narrow."], "values": {"sites": {"Sb": {"isomer_shift_mm_per_s": -0.18, "quadrupole_coupling_mm_per_s": 16.68, "Vzz_1e21_V_per_m2": -38.0, "asymmetry": 0.71, "Vzz_axis": "at 86° to its shortest bond (to Ge)"}}}, "structure": {"cell": {"a": 7.592, "b": 14.602, "c": 7.119}, "sites": [["Rb", "8j", 0.1698, 0.3615, 0], ["Ge", "4a", 0, 0, 0.25], ["Sb", "8j", 0.1669, 0.1053, 0]], "relaxed_in": "r²SCAN+rVV10", "starting_structure": "a calculated one from the Alexandria database"}, "ground_state": {"method": "r²SCAN+rVV10", "program": "dft", "energy_above_hull_meV_per_atom": 46, "magnetic_order": "none"}, "notes_on_the_results": {"notes": ["By Löwdin's projections, Sb's valence shell holds 1.69 s and 3.88 p electrons, of which the p orbital along the axis of Vzz holds 1.69 electrons, and the two across it 1.10 each on average. These counts move charge from anions to cations, so they compare only between sites with like neighbours, and to about 0.03 electron. In our tests such counts followed large changes of a gradient, but not always those of about 10%. In a few test crystals an s electron was worth about −19 mm/s of shift, and a p electron +1."]}, "run_times": {"this_property": ["r²SCAN+rVV10 single point with electric field gradients (10 atoms, 96 k-points): 53 s on 4 vCPUs (Intel Xeon).", "r²SCAN+rVV10 single point (10 atoms, 96 k-points): 85 s on 4 vCPUs (Intel Xeon).", "Together these used 9.2 vCPU-minutes."]}}